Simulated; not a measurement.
{"formula": "MgHgTe2", "space_group": "Pmn2_1", "property": "relaxed structure and formation energy", "method": {"name": "r²SCAN+rVV10", "program": "dft", "known_error": "On compounds with a large volume per atom in our tests, it missed measured formation enthalpies by 0.06 eV per atom and volumes by 1.7% on average. Its competing phases and elements may have used one too. Put on one zero, their energies agreed within 0.13 meV per atom in nine of ten, but about one magnetic run in fifty ended in another state."}, "notes": ["A learned potential took the relaxation's first steps, and DFT finished it. No distortion of lower symmetry was looked for, except any that an order of spins or orbitals brings, so the crystal may be unstable against one.", "The values with spin–orbit coupling rest on a further run, with no atom moved. All the others leave it out.", "The hull is built from a list of measured and predicted phases of these elements, in the same method. Most of those were relaxed by a learned potential and then loosely by DFT, which in a few left the potential's cell as it was.", "A label such as Te1 counts that element's sites, in the structure's order.", "The formation energy is relative to hcp Mg, solid Hg and trigonal Te.", "Without spin–orbit coupling, a narrow gap in r²SCAN+rVV10 of a compound of Sb, Te, Hg or Tl can be too wide as well as too narrow.", "With spin–orbit coupling a gap in r²SCAN+rVV10 is usually too narrow, so it needn't be nearer the real one than the gap without."], "structure": {"cell": {"a": 4.598, "b": 9.135, "c": 6.483}, "sites": [["Mg", "2a", 0, 0.1231, 0], ["Hg", "2a", 0, 0.6255, 0.0043], ["Te", "2a", 0, 0.3714, 0.2505], ["Te", "2a", 0, 0.8793, 0.2586]], "relaxed_in": "r²SCAN+rVV10", "before_relaxation": {"source": "a calculated one from the Alexandria database", "space_group": "Pmn2_1", "cell": {"a": 4.661, "b": 9.271, "c": 6.579}, "sites": [["Mg", "2a", 0, 0.1228, 0], ["Hg", "2a", 0, 0.6284, 0.0012], ["Te", "2a", 0, 0.3718, 0.2462], ["Te", "2a", 0, 0.8805, 0.2589]]}}, "values": {"formation_energy_eV_per_atom": -0.583, "energy_above_hull_meV_per_atom": 12, "cohesive_energy_eV_per_atom": 2.47, "band_gap_eV": 0.98, "gap_is_direct": false, "least_direct_gap_eV": 1.0, "density_g_per_cm3": 5.86, "volume_Å3_per_atom": 34.04, "magnetic_order": "none", "formation_energy_with_spin_orbit_eV_per_atom": -0.587, "band_gap_with_spin_orbit_eV": 0.8, "least_direct_gap_with_spin_orbit_eV": 0.8, "dimensions_of_bonding": 3, "is_polar": true, "nearest_neighbours_Å": {"Mg–Te": 2.78, "Hg–Te": 2.82}, "neighbours": {"Mg": "4 Te (2 at 2.78 and 2 at 2.79 Å) [MgTe₄ tetrahedron]", "Hg": "4 Te (1 at 2.82, 2 at 2.83 and 1 at 2.84 Å) [HgTe₄ tetrahedron]", "Te1": "1 Mg at 2.79 Å and 3 Hg (1 at 2.82 and 2 at 2.83 Å)", "Te2": "3 Mg (2 at 2.78 and 1 at 2.79 Å) and 1 Hg at 2.84 Å"}, "lowest_mixture_of_other_formulas": [{"formula": "HgTe", "space_group": "F-43m", "share_of_atoms": 0.5, "formation_energy_eV_per_atom": -0.161, "structure_is_from": "the Materials Project"}, {"formula": "MgTe", "space_group": "P6_3mc", "share_of_atoms": 0.5, "formation_energy_eV_per_atom": -1.029, "structure_is_from": "the Materials Project"}], "energy_above_that_mixture_meV_per_atom": 12}, "notes_on_the_results": {"notes": ["Through its 4 Te, Mg shares corners with 6 Mg (Mg–Te–Mg 110 to 112°) and 6 Hg. Through its 4 Te, Hg shares corners with 6 Mg and 6 Hg (Hg–Te–Hg 109°).", "Another structure of this formula, one from Alexandria in space group R3m, is level with the crystal, and has nearly the same volume.", "No moments survive from a start with parallel spins.", "The band gap is indirect, from the zone-boundary point k = (0, 0.5, 0) to Γ. The least direct gap lies at Γ. Here k is in the reciprocal axes of the conventional cell."]}, "run_times": {"relaxation_and_ground_state": ["The learned potential PET-MAD, first guess at the structure, which DFT may not use (8 atoms): 11 s on 4 vCPUs (AMD EPYC).", "r²SCAN+rVV10 single point, 4 runs (8 atoms): from 16 s (36 k-points, spin-polarised) to 20 s (140 k-points) on 4 vCPUs, summing to 74 s.", "r²SCAN+rVV10 relaxation (8 atoms, 80 k-points, 6 steps): 14 s on 16 vCPUs (AMD EPYC).", "r²SCAN+rVV10 single point with band energies (8 atoms, 90 k-points, bands at 114 k-points): 12 s on 16 vCPUs (AMD EPYC).", "r²SCAN+rVV10 single point with band energies (8 atoms, 90 k-points, bands at 16 k-points): 17 s on 4 vCPUs (AMD EPYC).", "r²SCAN+rVV10+SOC single point with band energies, 2 runs (8 atoms, 48 k-points): 14 s (with a search for the band edges over many further k-points) and 15 s (bands at 13 k-points) on 16 vCPUs (AMD EPYC).", "Together these used 21 vCPU-minutes."]}}